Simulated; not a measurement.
{"formula": "SrNb6O16", "space_group": "Amm2", "property": "Raman spectrum", "method": {"name": "harmonic modes at Γ, from force constants, Born charges and Raman tensors by perturbation theory in r²SCAN, with Placzek's formula for a powder's areas at 532 nm and 300 K, off resonance", "program": "The DFT code, with our own scripts for the modes, their symmetries and their areas", "known_error": "In our tests on 40 insulators, half of 110 measured Raman lines were met within 1.4%, and nine in ten within 7%; none of those crystals had an imaginary mode at Γ."}, "notes": ["Strongest means of largest area. Widths aren't calculated, and a narrow line may stand taller.", "A mode whose frequency is imaginary or zero has no Raman strength.", "Only a few kinds of bond are examined in naming a mode's motion, so it may also stretch others.", "A negative frequency is an imaginary one.", "The remaining notes are on the crystal's structure and ground state.", "The gap in r²SCAN is typically 20 to 30% too narrow, by our tests."], "caution": "Some of these results are doubtful; see the notes after them.", "structure": {"cell": {"a": 3.862, "b": 10.36, "c": 14.839}, "sites": [["Sr", "2a", 0, 0, -0.0004], ["Nb", "2b", 0.5, 0, 0.1915], ["Nb", "2b", 0.5, 0, 0.4052], ["Nb", "4e", 0.5, 0.1817, 0.8369], ["Nb", "4e", 0.5, 0.1869, 0.5837], ["O", "2a", 0, 0, 0.1748], ["O", "2a", 0, 0, 0.396], ["O", "2b", 0.5, 0, 0.5417], ["O", "2b", 0.5, 0, 0.8864], ["O", "4d", 0, 0.1716, 0.8601], ["O", "4d", 0, 0.1861, 0.5863], ["O", "4e", 0.5, 0.1242, 0.288], ["O", "4e", 0.5, 0.1277, 0.0845], ["O", "4e", 0.5, 0.1483, 0.7145], ["O", "4e", 0.5, 0.1926, 0.4452]], "relaxed_in": "r²SCAN", "starting_structure": "a calculated one from the Materials Project"}, "values": {"lines_allowed_by_symmetry": 66, "strongest_line_cm-1": null, "strongest_line_percent_of_area": null, "strongest_line_efficiency_1e-9_per_cm_per_sr": null, "total_efficiency_1e-9_per_cm_per_sr": null, "lines": [{"frequency_cm-1": -204, "symmetry": "B1", "area_percent_of_strongest": null, "kinetic_energy_and_motion": "O 51%, Nb 48%; stretches Nb–O"}, {"frequency_cm-1": -162, "symmetry": "B1", "area_percent_of_strongest": null, "kinetic_energy_and_motion": "Nb 87%"}, {"frequency_cm-1": -149, "symmetry": "A2", "area_percent_of_strongest": null, "kinetic_energy_and_motion": "Nb 92%"}, {"frequency_cm-1": -74, "symmetry": "B1", "area_percent_of_strongest": null, "kinetic_energy_and_motion": "Nb 94%"}, {"frequency_cm-1": -41, "symmetry": "B1", "area_percent_of_strongest": null, "kinetic_energy_and_motion": "Nb 89%"}, {"frequency_cm-1": -37, "symmetry": "A2", "area_percent_of_strongest": null, "kinetic_energy_and_motion": "Nb 99%"}, {"frequency_cm-1": 44, "symmetry": "B2", "area_percent_of_strongest": null, "kinetic_energy_and_motion": "Nb 44%, Sr 28%, O 28%"}, {"frequency_cm-1": 98, "symmetry": "A1", "area_percent_of_strongest": null, "kinetic_energy_and_motion": "Nb 76%, O 21%"}, {"frequency_cm-1": 101, "symmetry": "B2", "area_percent_of_strongest": null, "kinetic_energy_and_motion": "Sr 40%, O 36%, Nb 24%"}, {"frequency_cm-1": 113, "symmetry": "B2", "area_percent_of_strongest": null, "kinetic_energy_and_motion": "O 46%, Nb 37%, Sr 17%"}, {"frequency_cm-1": 126, "symmetry": "A1", "area_percent_of_strongest": null, "kinetic_energy_and_motion": "O 55%, Sr 38%"}, {"frequency_cm-1": 133, "symmetry": "B2", "area_percent_of_strongest": null, "kinetic_energy_and_motion": "O 64%, Nb 36%"}, {"frequency_cm-1": 139, "symmetry": "B2", "area_percent_of_strongest": null, "kinetic_energy_and_motion": "O 68%, Nb 31%"}, {"frequency_cm-1": 141, "symmetry": "B1", "area_percent_of_strongest": null, "kinetic_energy_and_motion": "Sr 83%"}, {"frequency_cm-1": 145, "symmetry": "A1", "area_percent_of_strongest": null, "kinetic_energy_and_motion": "O 42%, Nb 40%, Sr 17%"}, {"frequency_cm-1": 163, "symmetry": "B2", "area_percent_of_strongest": null, "kinetic_energy_and_motion": "O 61%, Nb 39%"}, {"frequency_cm-1": 169, "symmetry": "A1", "area_percent_of_strongest": null, "kinetic_energy_and_motion": "O 61%, Nb 28%"}, {"frequency_cm-1": 173, "symmetry": "B2", "area_percent_of_strongest": null, "kinetic_energy_and_motion": "Nb 72%, O 28%"}, {"frequency_cm-1": 186, "symmetry": "B1", "area_percent_of_strongest": null, "kinetic_energy_and_motion": "O 97%"}, {"frequency_cm-1": 191, "symmetry": "A2", "area_percent_of_strongest": null, "kinetic_energy_and_motion": "O 91%"}, {"frequency_cm-1": 195, "symmetry": "B2", "area_percent_of_strongest": null, "kinetic_energy_and_motion": "O 82%, Nb 17%"}, {"frequency_cm-1": 197, "symmetry": "A1", "area_percent_of_strongest": null, "kinetic_energy_and_motion": "O 72%, Nb 27%"}, {"frequency_cm-1": 204, "symmetry": "B1", "area_percent_of_strongest": null, "kinetic_energy_and_motion": "O 92%"}, {"frequency_cm-1": 212, "symmetry": "A1", "area_percent_of_strongest": null, "kinetic_energy_and_motion": "O 68%, Nb 28%"}, {"frequency_cm-1": 213, "symmetry": "A1", "area_percent_of_strongest": null, "kinetic_energy_and_motion": "Nb 50%, O 39%"}, {"frequency_cm-1": 228, "symmetry": "B2", "area_percent_of_strongest": null, "kinetic_energy_and_motion": "O 60%, Nb 40%"}, {"frequency_cm-1": 247, "symmetry": "A1", "area_percent_of_strongest": null, "kinetic_energy_and_motion": "O 74%, Nb 23%"}, {"frequency_cm-1": 252, "symmetry": "A2", "area_percent_of_strongest": null, "kinetic_energy_and_motion": "O 100%"}, {"frequency_cm-1": 259, "symmetry": "B2", "area_percent_of_strongest": null, "kinetic_energy_and_motion": "O 94%"}, {"frequency_cm-1": 264, "symmetry": "A2", "area_percent_of_strongest": null, "kinetic_energy_and_motion": "O 100%"}, {"frequency_cm-1": 267, "symmetry": "A1", "area_percent_of_strongest": null, "kinetic_energy_and_motion": "O 73%, Nb 27%"}, {"frequency_cm-1": 267, "symmetry": "B1", "area_percent_of_strongest": null, "kinetic_energy_and_motion": "O 96%"}, {"frequency_cm-1": 285, "symmetry": "B2", "area_percent_of_strongest": null, "kinetic_energy_and_motion": "O 66%, Nb 31%"}, {"frequency_cm-1": 300, "symmetry": "B1", "area_percent_of_strongest": null, "kinetic_energy_and_motion": "O 97%"}, {"frequency_cm-1": 306, "symmetry": "A2", "area_percent_of_strongest": null, "kinetic_energy_and_motion": "O 100%"}, {"frequency_cm-1": 310, "symmetry": "B1", "area_percent_of_strongest": null, "kinetic_energy_and_motion": "O 99%"}, {"frequency_cm-1": 319, "symmetry": "A1", "area_percent_of_strongest": null, "kinetic_energy_and_motion": "O 83%, Nb 17%"}, {"frequency_cm-1": 328, "symmetry": "B2", "area_percent_of_strongest": null, "kinetic_energy_and_motion": "Nb 63%, O 37%"}, {"frequency_cm-1": 334, "symmetry": "A1", "area_percent_of_strongest": null, "kinetic_energy_and_motion": "O 76%, Nb 23%"}, {"frequency_cm-1": 337, "symmetry": "B2", "area_percent_of_strongest": null, "kinetic_energy_and_motion": "O 95%"}, {"frequency_cm-1": 352, "symmetry": "A1", "area_percent_of_strongest": null, "kinetic_energy_and_motion": "O 73%, Nb 27%"}, {"frequency_cm-1": 368, "symmetry": "A1", "area_percent_of_strongest": null, "kinetic_energy_and_motion": "O 66%, Nb 33%"}, {"frequency_cm-1": 372, "symmetry": "B2", "area_percent_of_strongest": null, "kinetic_energy_and_motion": "O 55%, Nb 45%"}, {"frequency_cm-1": 399, "symmetry": "A1", "area_percent_of_strongest": null, "kinetic_energy_and_motion": "O 65%, Nb 34%"}, {"frequency_cm-1": 408, "symmetry": "B1", "area_percent_of_strongest": null, "kinetic_energy_and_motion": "O 98%"}, {"frequency_cm-1": 414, "symmetry": "B2", "area_percent_of_strongest": null, "kinetic_energy_and_motion": "O 87%"}, {"frequency_cm-1": 427, "symmetry": "A1", "area_percent_of_strongest": null, "kinetic_energy_and_motion": "O 66%, Nb 34%"}, {"frequency_cm-1": 449, "symmetry": "A2", "area_percent_of_strongest": null, "kinetic_energy_and_motion": "O 100%; stretches Nb–O"}, {"frequency_cm-1": 453, "symmetry": "B2", "area_percent_of_strongest": null, "kinetic_energy_and_motion": "O 86%; stretches Nb–O"}, {"frequency_cm-1": 454, "symmetry": "A1", "area_percent_of_strongest": null, "kinetic_energy_and_motion": "O 83%, Nb 17%; stretches Nb–O"}, {"frequency_cm-1": 461, "symmetry": "B1", "area_percent_of_strongest": null, "kinetic_energy_and_motion": "O 100%; stretches Nb–O"}, {"frequency_cm-1": 470, "symmetry": "A2", "area_percent_of_strongest": null, "kinetic_energy_and_motion": "O 100%; stretches Nb–O"}, {"frequency_cm-1": 488, "symmetry": "B2", "area_percent_of_strongest": null, "kinetic_energy_and_motion": "O 96%; stretches Nb–O"}, {"frequency_cm-1": 513, "symmetry": "A1", "area_percent_of_strongest": null, "kinetic_energy_and_motion": "O 81%, Nb 19%"}, {"frequency_cm-1": 515, "symmetry": "B1", "area_percent_of_strongest": null, "kinetic_energy_and_motion": "O 100%; stretches Nb–O"}, {"frequency_cm-1": 524, "symmetry": "B1", "area_percent_of_strongest": null, "kinetic_energy_and_motion": "O 100%; stretches Nb–O"}, {"frequency_cm-1": 532, "symmetry": "B2", "area_percent_of_strongest": null, "kinetic_energy_and_motion": "O 99%; stretches Nb–O"}, {"frequency_cm-1": 575, "symmetry": "B2", "area_percent_of_strongest": null, "kinetic_energy_and_motion": "O 98%; stretches Nb–O"}, {"frequency_cm-1": 576, "symmetry": "A1", "area_percent_of_strongest": null, "kinetic_energy_and_motion": "O 94%; stretches Nb–O"}, {"frequency_cm-1": 629, "symmetry": "A1", "area_percent_of_strongest": null, "kinetic_energy_and_motion": "O 93%; stretches Nb–O"}, {"frequency_cm-1": 645, "symmetry": "B2", "area_percent_of_strongest": null, "kinetic_energy_and_motion": "O 95%; stretches Nb–O"}, {"frequency_cm-1": 675, "symmetry": "A1", "area_percent_of_strongest": null, "kinetic_energy_and_motion": "O 96%; stretches Nb–O"}, {"frequency_cm-1": 803, "symmetry": "B2", "area_percent_of_strongest": null, "kinetic_energy_and_motion": "O 97%; stretches Nb–O"}, {"frequency_cm-1": 842, "symmetry": "A1", "area_percent_of_strongest": null, "kinetic_energy_and_motion": "O 95%; stretches Nb–O"}, {"frequency_cm-1": 871, "symmetry": "B2", "area_percent_of_strongest": null, "kinetic_energy_and_motion": "O 95%; stretches Nb–O"}, {"frequency_cm-1": 873, "symmetry": "A1", "area_percent_of_strongest": null, "kinetic_energy_and_motion": "O 96%; stretches Nb–O"}], "optical_modes_by_where_symmetry_allows_them": {"Raman": "8A2", "Raman and infrared": "22A1 + 14B1 + 22B2"}, "mean_electronic_permittivity": 5.73}, "ground_state": {"method": "r²SCAN", "program": "dft", "energy_above_hull_meV_per_atom": 19, "magnetic_order": "none"}, "notes_on_the_results": {"notes": ["Its lines under 50 cm⁻¹ aren't counted among the strongest, in the shares or in the efficiencies. They lie close to the laser's own line, and their areas go nearly as the inverse square of an unsure frequency. As calculated, and in percent of the strongest line above 50 cm⁻¹, the area is 245 at 44 cm⁻¹.", "By the unsettled areas, the line of largest area above 50 cm⁻¹, at 629 cm⁻¹ and of symmetry A1, has an efficiency of 362 × 10⁻⁹ per cm and steradian, and 11% of the area of all the transverse lines above 50 cm⁻¹. Together, they have 3197 × 10⁻⁹ per cm and steradian.", "The line at 173 cm⁻¹ is 94% as strong as the strongest, so a small error could make them change places.", "No strongest line or area counts as a value, since the structure is unstable as calculated.", "In the vibration at 629 cm⁻¹, with the largest move of an atom taken as 0.1 Å, the first-order changes of length include −0.10 to +0.10 Å for Nb–O (1.85 to 2.16 Å long, and changing most at 2.03) and −0.05 to −0.01 Å for Sr–O (2.56 to 2.73 Å long, and changing most at 2.66).", "For the three strongest lines above 50 cm⁻¹ by the unsettled areas, the sites with at least 15% of the kinetic energy are: O7 (26%) and O8 (22%) in the A1 line at 629 cm⁻¹; Nb4 (45%) and Nb3 (22%) in the B2 line at 173 cm⁻¹; O8 (39%) and O4 (29%) in the B2 line at 575 cm⁻¹. An element's sites are numbered in the structure's order.", "With a least direct gap of only 2.87 eV in r²SCAN, the Raman strengths are rough, and in our test a gap of 1.2 eV gave ZnO the wrong strongest line. They grow fast as a gap narrows, so any error in the gap shows in them, and a laser of 2.33 eV that is near the real gap, or above it, gives other strengths, by resonance.", "An imaginary frequency means that in r²SCAN the crystal would distort along that vibration. Moving the atoms along the vibration at 204i cm⁻¹ would lower the space group to Cm.", "Polar modes are given at their transverse frequencies, with only the Raman area that is scattered within about 15 cm⁻¹ of those. Their longitudinal and oblique waves scatter at other frequencies, up to 942 cm⁻¹, and are left out of the lines, the total and the shares.", "Its harmonic spectrum, by frozen waves, has a mode of 203i cm⁻¹ at Γ, so the crystal may distort at 0 K, and all of this is for the undistorted structure."]}, "run_times": {"this_property": ["r²SCAN DFPT Γ-point phonons, permittivity and Born charges with their ground state (23 atoms, 63 k-points, further k-points of its own for the field's response): 91 s on 16 vCPUs (AMD EPYC).", "r²SCAN DFPT Raman tensors and χ⁽²⁾ with their ground state (23 atoms, 54 k-points, further k-points of its own for the field's response): 4.9 min on 16 vCPUs (AMD EPYC).", "Together these used 1.7 vCPU-hours."]}}